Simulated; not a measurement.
{"formula": "Ca2Mg(AsO4)2·2H2O", "space_group": "P2_1/c", "property": "refractive index and optical absorption", "method": {"name": "r²SCAN by independent particles, moved to HSE06's gap, without excitons, local fields, phonons or spin–orbit coupling", "program": "dft", "known_error": "In our tests on 54 crystals with direct gaps over 1.2 eV, it missed the refractive index measured below the gap by 3% on average, while Abbe numbers were about a quarter too high, and absorption near the edge was often only half the measured."}, "notes": ["The onsets share the error of HSE06's gap. In our tests on 19 crystals other than halides to which it gave over 6 eV, HSE06 missed the measured gap, mostly an edge of absorption, by 0.65 eV on average, and was usually too narrow.", "The remaining notes are on the crystal's structure and ground state.", "The gap in r²SCAN is typically 20 to 30% too narrow, by our tests."], "structure": {"cell": {"a": 5.795, "b": 12.909, "c": 5.625, "beta": 107.7}, "sites": [["Ca", "4e", 0.4364, 0.1211, 0.7641], ["Mg", "2a", 0, 0, 0], ["H", "4e", 0.1008, 0.2071, 0.9989], ["H", "4e", 0.3007, 0.1497, 0.2005], ["As", "4e", 0.2173, 0.6209, 0.0691], ["O", "4e", 0.0559, 0.1757, 0.503], ["O", "4e", 0.1845, 0.1376, 0.0339], ["O", "4e", 0.2367, 0.5365, 0.8435], ["O", "4e", 0.2784, 0.5539, 0.3424], ["O", "4e", 0.4446, 0.7053, 0.0788]], "relaxed_in": "r²SCAN", "starting_structure": "a calculated one from the Materials Project"}, "values": {"refractive_index_at_long_wavelengths": 1.68, "electronic_permittivity": 2.84, "refractive_index_at_589_nm": 1.7, "refractive_index_at_589_nm_by_polarisation": {"at 3° from c": 1.68, "along b": 1.7, "nearly perpendicular to the bc plane": 1.72}, "birefringence_at_long_wavelengths": 0.029, "birefringence_at_589_nm": 0.03, "abbe_number": 61, "onset_of_direct_absorption_at_1_per_μm_eV": 6.49, "onset_above_band_gap_eV": 0.32, "onset_of_direct_absorption_at_10_per_μm_eV": 7.09, "direct_absorption_at_589_nm_per_μm": 0, "efficiency_of_an_ideal_solar_cell_0.5_μm_thick_by_direct_absorption_percent": 0.0}, "ground_state": {"method": "r²SCAN", "program": "dft", "energy_above_hull_meV_per_atom": 0, "magnetic_order": "none"}, "notes_on_the_results": {"notes": ["Every transition is moved up by 1.22 eV, which makes the least direct gap 6.21 eV, as in HSE06. The band gap in HSE06 is 6.18 eV, and without phonons nothing is absorbed between the two.", "The transition across r²SCAN's least direct gap, at Γ, is forbidden or nearly so: its Kane energy 2|p|²/m is under 0.01 eV. The first transition at that point whose mean Kane energy is 1 eV or more lies 0.39 eV higher.", "Some polarisation reaches 1 per μm at 6.37 eV, and at 6.61 eV all of them do, a spread of 0.24 eV. The first polarisation lies at 18° from c and the last at 51° from a, 74° apart.", "Up to 13 eV, the mean ε₂, smoothed by 0.1 eV, has peaks of 2.9 at 9.5 eV, 3.1 at 10.7 eV and 3.3 at 12.0 eV."]}, "run_times": {"this_property": ["HSE06 single point with band energies (38 atoms, 16 k-points, bands at 5 k-points): 38 s on 16 vCPUs (Intel Xeon).", "r²SCAN single point with independent-particle optics (38 atoms, 48 k-points, 239 bands, k·p interpolation between the k-points): 40 s on 16 vCPUs (Intel Xeon).", "r²SCAN single point with independent-particle optics (38 atoms, 48 k-points, 1 k-point for the optics, 84 empty bands): 35 s on 16 vCPUs (Intel Xeon).", "Together these used 30 vCPU-minutes."]}}